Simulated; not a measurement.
{"formula": "Sc2TiIr3", "space_group": "Cmmm", "property": "electric field gradients and quadrupole couplings", "method": {"name": "r²SCAN", "program": "dft", "known_error": "These runs use's own PAW data, which differ from the ground state's."}, "notes": ["The gradients are for atoms at rest. Vzz is the tensor's principal value of largest size. A coupling is the size of eQVzz/h, for the isotope's tabulated quadrupole moment Q (Stone, IAEA, INDC(NDS)-0833, 2021). A site's number counts its element's sites in the structure's order.", "Spin–orbit coupling is left out, which can move the gradients at and beside Ir. In our tests it moved some heavy elements' by next to nothing, and Bi's in Bi₂Se₃ by over half."], "caution": "Some of these results are doubtful; see the notes after them.", "structure": {"cell": {"a": 4.575, "b": 13.762, "c": 3.07}, "sites": [["Sc", "4i", 0, 0.3319, 0], ["Ti", "2a", 0, 0, 0], ["Ir", "2c", 0.5, 0, 0.5], ["Ir", "4j", 0, 0.1549, 0.5]], "relaxed_in": "r²SCAN", "starting_structure": "a calculated one from the Alexandria database"}, "values": {"sites": {"Sc": {"Vzz_1e21_V_per_m2": -1.2, "asymmetry": 0.74, "isotope": "45Sc", "quadrupole_coupling_size_MHz": 6.37, "highest_NQR_line_MHz": 1.29}, "Ti": {"Vzz_1e21_V_per_m2": -1.38, "asymmetry": 0.77, "isotope": "49Ti", "quadrupole_coupling_size_MHz": 8.23, "highest_NQR_line_MHz": 1.65}, "Ir1": {"Vzz_1e21_V_per_m2": 7.31, "asymmetry": 0.55, "Vzz_axis": "along b", "isotope": "191Ir", "quadrupole_coupling_size_MHz": 144, "highest_NQR_line_MHz": 75.6}, "Ir2": {"Vzz_1e21_V_per_m2": -9.37, "asymmetry": 0.18, "Vzz_axis": "along c", "isotope": "191Ir", "quadrupole_coupling_size_MHz": 185, "highest_NQR_line_MHz": 92.9}}}, "ground_state": {"method": "r²SCAN", "program": "dft", "energy_above_hull_meV_per_atom": 38, "magnetic_order": "none"}, "notes_on_the_results": {"notes": ["By Löwdin's projections in the DFT code, Ir1's d orbitals hold 8.07 electrons, and dxy + dx²−y² − (dxz + dyz)/2 − dz² is −0.11, with z along the axis of Vzz; Ir2's d orbitals hold 8.10 electrons, and dxy + dx²−y² − (dxz + dyz)/2 − dz² is +0.08, with z along the axis of Vzz. These counts move charge from anions to cations, so they compare only between sites with like neighbours, and to about 0.03 electron. A positive imbalance makes Vzz more positive, but uneven p orbitals, which aren't counted, often outweigh it.", "The gradient at Ir1 and Ir2 is less sure than the known error says.", "At Sc and Ti, a coarser mesh of k-points may change the gradient by up to a quarter, or by 0.04 × 10²¹ V/m² where it is small.", "The remaining notes are on the crystal's structure and ground state.", "Another structure of this formula, one built by analogy with a form of Sc₂HfIr₃, in space group P4/mmm, lies 21 meV per atom below the crystal."]}, "run_times": {"this_property": ["r²SCAN single point with electric field gradients (6 atoms, 3,888 k-points): 2.6 min on 4 vCPUs (Intel Xeon).", "r²SCAN single point with electric field gradients on a coarser k-mesh as a check (6 atoms, 1,950 k-points): 64 s on 4 vCPUs (Intel Xeon).", "r²SCAN single point (6 atoms, 936 k-points): 31 s on 4 vCPUs (Intel Xeon).", "Together these used 17 vCPU-minutes."]}}